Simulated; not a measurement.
{"formula": "TiTa2O6", "space_group": "C2/m", "property": "band gap and magnetic moments under pressure", "method": {"name": "r²SCAN+U (U = 1.4 eV on Ti), from cells of slightly less and more volume with the shape and atoms relaxed, at 0 K", "program": "dft", "known_error": "In our tests of r²SCAN on nine mostly stiff crystals without moments, the gap's dE/d ln V was on average 1.0 eV from the measured one and its dE/dP 7 meV per GPa, though a soft crystal's error per GPa can be many times that, and those tests say nothing of a magnet's slopes."}, "notes": ["The slopes leave out spin–orbit coupling, which can change them.", "The remaining notes are on the crystal's structure and ground state.", "r²SCAN+U can choose the wrong magnetic order, or give one to a crystal that really has none.", "A U can give moments to a compound with one d electron that really has none, as it does the metal SrVO₃, and VO₂, whose ions really pair."], "caution": "Some of these results are doubtful; see the notes after them.", "structure": {"cell": {"a": 9.036, "b": 6.807, "c": 7.383, "beta": 114.06}, "sites": [["Ti", "4i", 0.3387, 0, 0.3366], ["Ta", "2a", 0, 0, 0], ["Ta", "2c", 0, 0, 0.5], ["Ta", "4i", 0.323, 0, 0.8147], ["O", "4g", 0, 0.2999, 0], ["O", "4i", 0.0903, 0, 0.2946], ["O", "4i", 0.2253, 0, 0.0228], ["O", "4i", 0.4305, 0, 0.64], ["O", "8j", 0.1702, 0.2099, 0.6703]], "relaxed_in": "r²SCAN+U (U = 1.4 eV on Ti)", "starting_structure": "a calculated one from the Materials Project"}, "values": {"gap_slope_with_pressure_meV_per_GPa": 0.4, "gap_slope_with_log_volume_eV": -0.09, "least_direct_gap_slope_with_log_volume_eV": -0.01, "log_moment_slope_with_log_volume": 0.94, "hydrostatic_bulk_modulus_GPa": 238}, "ground_state": {"method": "r²SCAN+U", "program": "dft", "energy_above_hull_meV_per_atom": 35, "band_gap_eV": 0.16, "band_gap_with_spin_orbit_eV": 0.14, "magnetic_order": "antiferromagnetic"}, "notes_on_the_results": {"notes": ["With 1% less and more volume (steps of 0.01 in ln V), and the shape and atoms relaxed, in the same magnetic order, the pressure changes by +2.43 and −2.32 GPa, which is a bulk modulus of 238 GPa. Each 1% of volume changes a by 0.35%, b by 0.31% and c by 0.32%, and the angles too.", "The r²SCAN+U gap changes by +1 meV when squeezed and by −1 meV when stretched, so dE/d ln V is −0.09 eV and dE/dP is 0.4 meV per GPa.", "The least direct gap changes by 0 meV when squeezed and by 0 meV when stretched, so its dE/d ln V is −0.01 eV and its dE/dP is 0.0 meV per GPa.", "The integral of the spin density's size, which is 0.12 μB per atom, changes by −0.94% when squeezed and by +0.95% when stretched, so d ln m/d ln V is 0.94.", "A slope of under 1 eV in the volume is within the method's error, so even its sign is unsure."]}, "run_times": {"this_property": ["r²SCAN+U relaxation in a fixed cell, 7 runs (18 atoms, 196 k-points, spin-polarised): from 43 s (2 steps) to 2.4 min (7 steps) on 16 vCPUs (AMD EPYC), summing to 11 min.", "r²SCAN+U single point with band energies, 3 runs (18 atoms, 196 k-points, bands at 182 k-points, spin-polarised): 55 to 76 s each on 16 vCPUs (AMD EPYC), summing to 3.2 min.", "Together these used 3.9 vCPU-hours."]}}